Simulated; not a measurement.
{"molecule": "WEtF5", "what": "How ethylpentafluorotungsten ionises, takes up an electron and breaks into ions, in the gas", "formula": "C2H5F5W", "ligands": {"Et": "ethyl"}, "about": "Each species is calculated as one molecule in vacuum, in its lowest form found. Molecules are chosen to fill series, and some have never been made.", "series": ["The ions of WF5X, in the gas", "Ions by the loss of X from WF5X, in the gas", "Ions by the loss of F from WF5X, in the gas"], "method": {"program": "PySCF 2.15.1, with density fitting. Our own code converges most of its orbitals, by direct minimisation, moves the atoms, and does some of its sums in a faster order.", "structures": "Relaxed in ωB97X-D3(BJ) and def2-TZVP (def2-SVP on C and H past 12 atoms), with core potentials beyond Kr, and with diffuse s and p functions for an anion. Differences of its forces gave the harmonic vibrations. Hirshfeld's charges and spins rest on spherical, spin-restricted Hartree–Fock atoms in their ground configurations, with fractional fillings.", "search": "A neutral's shapes, conformers and spins were searched with the learned potential OrbMol-v2, and then with DFT. Each ion was relaxed in its likely spins, first in def2-SVP, from the neutral's structure, from forms that the potential proposed and, with up to 8 atoms, from stretched and bent ones. It's the lowest form that any start reached, even if its bonds changed. Other isomers weren't searched for, and may lie lower.", "energies": "Differences of single points on those structures, with all electrons and scalar relativity (X2C), in x2c-TZVPPall with diffuse s, p and d functions (on H, x2c-TZVPall with a diffuse s). Each electronic state is the lowest found in ωB97X-D3(BJ), and the other methods start from it. Open shells are unrestricted, and so is a singlet where that was found to lower it. The main method is ωB97M-V, whose VV10 term is added after convergence, and B2GP-PLYP is a double hybrid. Each species has the spin that is lowest in ωB97M-V, unless all three other functionals put another lower. PBE0, and r²SCAN more so, tend to spread a hole or an extra electron too widely, which makes such ions too stable. An anion counts only if it holds its electron, in ωB97M-V and at its own structure, since the energy of one that doesn't depends on the basis.", "shared_terms": "Every method's value includes the same spin–orbit shift, from two-component X2C with Boettger's screening, in a split-valence basis, with 30% exact and 70% non-collinear Slater exchange, whose spin part is scaled where a transition metal's spin would otherwise change. In tests that scaling itself lowered a state by up to 0.14 eV (2% of an ionisation energy), and which states had it isn't recorded. The shift can also miss much of a degenerate level's lowering, which matters most in small radicals of heavy metals. Adiabatic values and thresholds are for 0 K, with the same unscaled zero-point energies. Vertical ones have none. An affinity is positive where the anion lies below the neutral.", "neutrals_whose_search_was_refined_in_PBE0-D3(BJ)_in_dft": ["WEtF5", "WF5", "C2H5"]}, "checks_against_measurements": ["On 24 measured vertical ionisation energies of transition metals' compounds (d⁰ and d¹⁰ halides and oxides, metallocenes and two carbonyls), ωB97M-V is off by a mean of 0.22 eV (2.3%), which passes the limit of 5% that was set beforehand, as do its trends. It had no case like this one, so this counts as unchecked.", "On 23 measured adiabatic ionisation energies of transition metals' compounds (small oxides, carbonyls, Cp compounds and three monofluorides), ωB97M-V is off by a mean of 0.22 eV (2.9%), which passes the limit of 5% that was set beforehand, as do its trends. It had no case like this one, so this counts as unchecked.", "On 36 measured adiabatic electron affinities of transition metals' compounds (mostly oxides and carbonyls, with only two halides), ωB97M-V is off by a mean of 0.20 eV (9.8%), which passes the limit of 12% that was set beforehand, as do its trends. It had no case like this one, so this counts as unchecked.", "On 14 measured vertical detachment energies (two thirds of them of metal halides' closed-shell anions), ωB97M-V is off by a mean of 0.13 eV (2.7%), but that is too few to judge. It gave no value for 1 more. Its mean signed error is -2.0%, and its largest is 0.22 eV. Its differences between related molecules are 17% off, and 5 of the 5 that are clearly not zero have the right sign. The other methods' mean errors are PBE0-D3(BJ) 11.1% on 14, r²SCAN-D4 15.0% on 14, B2GP-PLYP-D3(BJ) 5.4% on 14, CCSD(T) 1.2% on 14.", "On 16 measured thresholds of dissociative ionisation (of halomethanes, three hydrides and three carbonyls), ωB97M-V is off by a mean of 0.25 eV (2.1%), which passes the limit of 3% that was set beforehand, as do its trends. It had no case like this one, so this counts as unchecked.", "Vertical affinities and the other thresholds have no check of their own."], "check_of_the_search": "120 of these molecules, of up to 25 atoms, were drawn at random and calculated again from other starts, with twice the search. Of 63 main-group ones, 59 kept their ionisation energies and adiabatic affinity within 0.05 eV (about 0.5% of an ionisation energy), and in 1 a value changed by over 0.2 eV or only one search found the ion. Of 57 with a transition metal, 54 kept their ionisation energies and adiabatic affinity within 0.05 eV (about 0.5% of an ionisation energy), and in none a value changed by over 0.2 eV or only one search found the ion.", "check_in_a_second_code": "Psi4 1.11 repeated ωB97M-V's single points for 56 small molecules drawn at random, from its own first guess and with no search for the electronic state. Of 99 adiabatic ionisation energies and affinities, 88 agree within 0.02 eV (about 0.2% of an ionisation energy, or 1% of an affinity), and 9 differ by over 0.1 eV. In 8 of those Psi4's total energies are the higher, as they would be if it stopped in a higher state. The median difference is 0.3 meV. ", "ionisation": {"vertical_ionisation_energy": {"eV": {"ωB97M-V": 11.14, "PBE0-D3(BJ)": 10.94, "r²SCAN-D4": 10.66, "B2GP-PLYP-D3(BJ)": 11.06}, "agreement": "They agree on its sign, and span 0.48 eV (4% of ωB97M-V's).", "of_which_eV": {"spin–orbit": 0.01}}, "adiabatic_ionisation_energy": {"eV": {"ωB97M-V": 9.7, "PBE0-D3(BJ)": 9.56, "r²SCAN-D4": 9.39, "B2GP-PLYP-D3(BJ)": 9.64}, "agreement": "They agree on its sign, and span 0.31 eV (3% of ωB97M-V's).", "of_which_eV": {"zero-point": -0.05, "spin–orbit": -0.01}}, "the_ion's_relaxation_from_the_neutral's_structure_in_ωB97M-V_eV": -1.37, "the_orbital_that_is_emptied_in_ωB97M-V": {"percent_on": {"C 2p": 48, "W 5d": 18, "F 2p": 15, "H 1s": 14}, "rms_radius_Å": 1.8, "without_that_electron_it_is_a": "doublet"}}, "attachment": {"vertical_electron_affinity": {"eV": {"ωB97M-V": 2.35, "PBE0-D3(BJ)": 2.17, "r²SCAN-D4": 1.86, "B2GP-PLYP-D3(BJ)": 2.17}, "agreement": "They agree on its sign, and span 0.49 eV (21% of ωB97M-V's).", "of_which_eV": {"spin–orbit": 0.06}}, "adiabatic_electron_affinity": {"eV": {"ωB97M-V": 2.9, "PBE0-D3(BJ)": 2.65, "r²SCAN-D4": 2.38, "B2GP-PLYP-D3(BJ)": 2.72}, "agreement": "They agree on its sign, and span 0.52 eV (18% of ωB97M-V's).", "of_which_eV": {"zero-point": 0.08, "spin–orbit": 0.06}}, "anion's_vertical_detachment_energy": {"eV": {"ωB97M-V": 3.49, "PBE0-D3(BJ)": 3.26, "r²SCAN-D4": 2.9, "B2GP-PLYP-D3(BJ)": 3.26}, "agreement": "They agree on its sign, and span 0.59 eV (17% of ωB97M-V's).", "of_which_eV": {"spin–orbit": 0.08}}, "the_ion's_relaxation_from_the_neutral's_structure_in_ωB97M-V_eV": -0.47, "the_extra_electron's_orbital_in_the_relaxed_anion_in_ωB97M-V": {"percent_on": {"W 5d": 70, "F 2p": 21, "beyond the free atoms' filled and partly filled shells": 5}, "rms_radius_Å": 1.4, "without_that_electron_it_is_a": "singlet"}}, "breaking": {"a_threshold_is": "The least energy that an electron has to bring, for two parts at rest in their lowest forms. An ion can appear later than that, since no barrier or rate of breaking is calculated, and attachment happens only at the molecule's resonances, which aren't calculated either. A negative threshold means that the step gives out energy. To break a bond into neutrals or an ion pair, an electron usually has to excite the molecule first, which can take several eV more than the energy given. Only the breaks that are listed were calculated, and another, such as one within a ligand or the loss of H2 or HX, may need less.", "breaks": [{"parts": [{"species": "WF5", "name": "tungsten pentafluoride", "spins": {"WF5": "doublet", "WF5⁺": "singlet", "WF5⁻": "triplet"}, "in_ωB97M-V_eV": {"adiabatic ionisation energy": 9.18, "adiabatic electron affinity": 2.35}}, {"species": "C2H5", "name": "ethyl radical", "spins": {"C2H5": "doublet", "C2H5⁺": "singlet", "C2H5⁻": "singlet"}, "in_ωB97M-V_eV": {"adiabatic ionisation energy": 7.99, "adiabatic electron affinity": -0.24}}], "thresholds": [{"bond dissociation energy at 0 K": "WEtF5 → WF5 + C2H5", "eV": {"ωB97M-V": 1.85, "PBE0-D3(BJ)": 1.91, "r²SCAN-D4": 2.06, "B2GP-PLYP-D3(BJ)": 1.98}, "agreement": "They agree on its sign, and span 0.21 eV (11% of ωB97M-V's).", "of_which_eV": {"zero-point": -0.2, "spin–orbit": -0.11}}, {"dissociative ionisation": "e⁻ + WEtF5 → WF5⁺ + C2H5 + 2 e⁻", "eV": {"ωB97M-V": 11.03, "PBE0-D3(BJ)": 10.91, "r²SCAN-D4": 10.76, "B2GP-PLYP-D3(BJ)": 10.97}, "agreement": "They agree on its sign, and span 0.27 eV (2% of ωB97M-V's).", "of_which_eV": {"zero-point": -0.14, "spin–orbit": -0.04}, "dissociation_energy_of_WEtF5⁺_into_these_in_ωB97M-V_eV": 1.33}, {"dissociative ionisation": "e⁻ + WEtF5 → WF5 + C2H5⁺ + 2 e⁻", "eV": {"ωB97M-V": 9.84, "PBE0-D3(BJ)": 10.07, "r²SCAN-D4": 10.35, "B2GP-PLYP-D3(BJ)": 10.07}, "agreement": "They agree on its sign, and span 0.51 eV (5% of ωB97M-V's).", "of_which_eV": {"zero-point": -0.16, "spin–orbit": -0.11}, "dissociation_energy_of_WEtF5⁺_into_these_in_ωB97M-V_eV": 0.15}, {"dissociative attachment": "e⁻ + WEtF5 → WF5⁻ + C2H5", "eV": {"ωB97M-V": -0.5, "PBE0-D3(BJ)": -0.34, "r²SCAN-D4": -0.07, "B2GP-PLYP-D3(BJ)": -0.29}, "agreement": "They agree on its sign, and span 0.43 eV (86% of ωB97M-V's).", "of_which_eV": {"zero-point": -0.23, "spin–orbit": -0.05}, "dissociation_energy_of_WEtF5⁻_into_these_in_ωB97M-V_eV": 2.4}, {"dissociative attachment": "e⁻ + WEtF5 → WF5 + C2H5⁻", "eV": {"ωB97M-V": 2.09, "PBE0-D3(BJ)": 2.29, "r²SCAN-D4": 2.5, "B2GP-PLYP-D3(BJ)": 2.32}, "agreement": "They agree on its sign, and span 0.41 eV (20% of ωB97M-V's).", "of_which_eV": {"zero-point": -0.23, "spin–orbit": -0.11}, "dissociation_energy_of_WEtF5⁻_into_these_in_ωB97M-V_eV": 4.99}, {"ion pair": "e⁻ + WEtF5 → WF5⁻ + C2H5⁺ + e⁻", "eV": {"ωB97M-V": 7.49, "PBE0-D3(BJ)": 7.83, "r²SCAN-D4": 8.22, "B2GP-PLYP-D3(BJ)": 7.79}, "agreement": "They agree on its sign, and span 0.73 eV (10% of ωB97M-V's).", "of_which_eV": {"zero-point": -0.19, "spin–orbit": -0.05}}]}, {"parts": [{"species": "WEtF4", "name": "ethyltetrafluorotungsten", "spins": {"WEtF4": "doublet", "WEtF4⁺": "singlet", "WEtF4⁻": "triplet"}, "in_ωB97M-V_eV": {"adiabatic ionisation energy": 8.31, "adiabatic electron affinity": 1.93}}, {"species": "F", "name": "fluorine atom", "spins": {"F": "doublet", "F⁺": "triplet", "F⁻": "singlet"}, "in_ωB97M-V_eV": {"adiabatic ionisation energy": 17.43, "adiabatic electron affinity": 3.34}}], "thresholds": [{"bond dissociation energy at 0 K": "WEtF5 → WEtF4 + F", "eV": {"ωB97M-V": 4.16, "PBE0-D3(BJ)": 4.19, "r²SCAN-D4": 4.6, "B2GP-PLYP-D3(BJ)": 4.26}, "agreement": "They agree on its sign, and span 0.44 eV (11% of ωB97M-V's).", "of_which_eV": {"zero-point": -0.1, "spin–orbit": -0.06}}, {"dissociative ionisation": "e⁻ + WEtF5 → WEtF4⁺ + F + 2 e⁻", "eV": {"ωB97M-V": 12.47, "PBE0-D3(BJ)": 12.33, "r²SCAN-D4": 12.51, "B2GP-PLYP-D3(BJ)": 12.42}, "agreement": "They agree on its sign, and span 0.18 eV (1% of ωB97M-V's).", "of_which_eV": {"zero-point": -0.06, "spin–orbit": -0.05}, "dissociation_energy_of_WEtF5⁺_into_these_in_ωB97M-V_eV": 2.77}, {"dissociative ionisation": "e⁻ + WEtF5 → WEtF4 + F⁺ + 2 e⁻", "eV": {"ωB97M-V": 21.59, "PBE0-D3(BJ)": 21.62, "r²SCAN-D4": 22.13, "B2GP-PLYP-D3(BJ)": 21.63}, "agreement": "They agree on its sign, and span 0.54 eV (3% of ωB97M-V's).", "of_which_eV": {"zero-point": -0.1, "spin–orbit": -0.06}, "dissociation_energy_of_WEtF5⁺_into_these_in_ωB97M-V_eV": 11.9}, {"dissociative attachment": "e⁻ + WEtF5 → WEtF4⁻ + F", "eV": {"ωB97M-V": 2.23, "PBE0-D3(BJ)": 2.4, "r²SCAN-D4": 2.99, "B2GP-PLYP-D3(BJ)": 2.42}, "agreement": "They agree on its sign, and span 0.76 eV (34% of ωB97M-V's).", "of_which_eV": {"zero-point": -0.15, "spin–orbit": -0.05}, "dissociation_energy_of_WEtF5⁻_into_these_in_ωB97M-V_eV": 5.12}, {"dissociative attachment": "e⁻ + WEtF5 → WEtF4 + F⁻", "eV": {"ωB97M-V": 0.83, "PBE0-D3(BJ)": 0.97, "r²SCAN-D4": 1.32, "B2GP-PLYP-D3(BJ)": 0.91}, "agreement": "They agree on its sign, and span 0.49 eV (59% of ωB97M-V's).", "of_which_eV": {"zero-point": -0.1, "spin–orbit": -0.06}, "dissociation_energy_of_WEtF5⁻_into_these_in_ωB97M-V_eV": 3.72}, {"ion pair": "e⁻ + WEtF5 → WEtF4⁺ + F⁻ + e⁻", "eV": {"ωB97M-V": 9.13, "PBE0-D3(BJ)": 9.11, "r²SCAN-D4": 9.22, "B2GP-PLYP-D3(BJ)": 9.07}, "agreement": "They agree on its sign, and span 0.15 eV (2% of ωB97M-V's).", "of_which_eV": {"zero-point": -0.06, "spin–orbit": -0.04}}]}], "notes": ["In ωB97M-V the lowest dissociative ionisation here is e⁻ + WEtF5 → WF5 + C2H5⁺ + 2 e⁻, at 9.84 eV. It's the lowest in the other methods too.", "In ωB97M-V the lowest dissociative attachment here is e⁻ + WEtF5 → WF5⁻ + C2H5, at -0.50 eV. It's the lowest in the other methods too."]}, "structures": [{"species": "WEtF5", "spin": "singlet", "in_ωB97X-D3(BJ)": {"parts": [{"part": "W", "count": 1, "Hirshfeld_charge_e": 0.92}, {"part": "Et", "count": 1, "distances_Å": {"W–C": 2.106}, "Hirshfeld_charge_e": -0.01}, {"part": "F", "count": 3, "distances_Å": {"W–F": 1.858}, "Hirshfeld_charge_e": -0.18}, {"part": "F", "count": 2, "distances_Å": {"W–F": 1.846}, "Hirshfeld_charge_e": -0.18}], "angles_degrees": {"C–W–F": [81, 96, 98, 151], "F–W–F": [82, 86, 104, 105, 106, 167, 168]}, "zero_point_energy_eV": 2.11, "atoms_Å": "W 0.000 0.000 0.000; C 0.349 -3.064 -0.616; C -0.656 -1.984 -0.259; H 0.847 -2.836 -1.570; H 1.119 -3.154 0.165; H -0.147 -4.042 -0.717; H -1.163 -2.191 0.701; H -1.433 -1.867 -1.039; F 0.708 -0.331 -1.686; F 1.345 1.287 0.030; F -1.052 0.374 1.470; F 1.139 -0.843 1.201; F -1.385 0.832 -0.892"}}, {"species": "WEtF5⁺", "spin": "doublet", "⟨S²⟩_in_ωB97M-V": 0.75, "starts_relaxed": {"by the learned potential": 21, "by DFT": 2}, "in_ωB97X-D3(BJ)": {"parts": [{"part": "W", "count": 1, "Hirshfeld_charge_e": 1.1, "Hirshfeld_spin": 0.21}, {"part": "Et", "count": 1, "distances_Å": {"W–C": 2.544}, "Hirshfeld_charge_e": 0.37, "Hirshfeld_spin": 0.7}, {"part": "F", "count": 4, "distances_Å": {"W–F": 1.811}, "Hirshfeld_charge_e": -0.1, "Hirshfeld_spin": 0.01}, {"part": "F", "count": 1, "distances_Å": {"W–F": 1.793}, "Hirshfeld_charge_e": -0.06, "Hirshfeld_spin": 0.05}], "angles_degrees": {"C–W–F": [79, 81, 82, 177], "F–W–F": [88, 89, 98, 100, 161, 162]}, "zero_point_energy_eV": 2.057, "atoms_Å": "W 0.000 0.000 0.000; C 0.053 -3.301 -0.708; C -0.953 -2.349 -0.209; H 0.355 -3.126 -1.750; H 0.926 -3.409 -0.046; H -0.460 -4.292 -0.692; H -1.213 -2.376 0.860; H -1.758 -2.026 -0.887; F 0.996 -0.579 -1.397; F 0.735 1.625 0.191; F -1.238 0.069 1.318; F 1.091 -0.918 1.118; F -1.320 0.384 -1.177"}}, {"species": "WEtF5⁻", "spin": "doublet", "⟨S²⟩_in_ωB97M-V": 0.75, "starts_relaxed": {"by the learned potential": 21, "by DFT": 2}, "in_ωB97X-D3(BJ)": {"parts": [{"part": "W", "count": 1, "Hirshfeld_charge_e": 0.67, "Hirshfeld_spin": 0.8}, {"part": "Et", "count": 1, "distances_Å": {"W–C": 2.168}, "Hirshfeld_charge_e": -0.3, "Hirshfeld_spin": 0.03}, {"part": "F", "count": 2, "distances_Å": {"W–F": 1.877}, "Hirshfeld_charge_e": -0.22, "Hirshfeld_spin": 0.0}, {"part": "F", "count": 1, "distances_Å": {"W–F": 1.971}, "Hirshfeld_charge_e": -0.34, "Hirshfeld_spin": 0.05}, {"part": "F", "count": 2, "distances_Å": {"W–F": 1.925}, "Hirshfeld_charge_e": -0.28, "Hirshfeld_spin": 0.06}], "angles_degrees": {"C–W–F": [83, 90, 92, 94, 168], "F–W–F": [85, 86, 88, 89, 91, 92, 93, 99, 174, 177]}, "zero_point_energy_eV": 2.034, "atoms_Å": "W 0.000 0.000 0.000; C 0.171 -3.112 -0.541; C -0.831 -1.966 -0.378; H 0.849 -2.916 -1.389; H 0.804 -3.217 0.355; H -0.317 -4.089 -0.726; H -1.503 -2.165 0.480; H -1.486 -1.896 -1.265; F 0.874 -0.300 -1.634; F 0.897 1.754 -0.051; F -0.899 0.196 1.626; F 1.450 -0.735 1.032; F -1.524 0.796 -0.867"}}], "run_times": ["ωB97X-D3(BJ) relaxations of a neutral species, with its vibrations, and its single points in four functionals and with spin–orbit coupling, and its ions at that structure, its Hartree–Fock orbitals and its dipole in small fields, in PySCF, 3 runs (6 to 13 atoms): 708 to 2,160 s each on 8 vCPUs (AMD EPYC).", "search over the ions' shapes, conformers and spins, with the learned potential OrbMol-v2, 4 runs (6 to 13 atoms): 31 to 75 s each on 4 vCPUs (AMD EPYC).", "ωB97X-D3(BJ) relaxations of a cation, with its vibrations, and its single points in four functionals and with spin–orbit coupling, in PySCF, 3 runs (6 to 13 atoms): 441 to 1,016 s each on 8 vCPUs (AMD EPYC).", "ωB97X-D3(BJ) relaxations of an anion, with its vibrations, and its single points in four functionals and with spin–orbit coupling, in PySCF, 3 runs (6 to 13 atoms): 1,329 to 2,437 s each on 8 vCPUs (AMD EPYC, Intel Xeon).", "ωB97X-D3(BJ) relaxations of a neutral species, with its vibrations, and its single points in four functionals and with spin–orbit coupling, and its ions at that structure, its Hartree–Fock orbitals and its dipole in small fields, in PySCF, 2 runs (1 to 7 atoms): 14 to 108 s each on 4 vCPUs (AMD EPYC).", "ωB97X-D3(BJ) relaxations of a cation, with its vibrations, and its single points in four functionals and with spin–orbit coupling, in PySCF, 2 runs (1 to 7 atoms): 10 to 83 s each on 4 vCPUs (AMD EPYC).", "ωB97X-D3(BJ) relaxations of an anion, with its vibrations, and its single points in four functionals and with spin–orbit coupling, in PySCF, 2 runs (1 to 7 atoms): 13 to 101 s each on 4 vCPUs (AMD EPYC, Intel Xeon).", "search over shapes, conformers and spins, with the learned potential OrbMol-v2 (12 atoms): 35 s on 4 vCPUs (AMD EPYC)."]}